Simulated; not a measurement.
{"formula": "LiIrPbH6", "space_group": "F-43m", "property": "band gap", "method": {"name": "HSE06, without phonons or spin–orbit coupling, but for the values that name the coupling", "program": "dft", "known_error": "In our tests on nine compounds of Pd, Pt or Ir without moments, none an oxide, fluoride or chloride, HSE06 missed the measured gap by 0.3 eV on average, either way."}, "notes": ["If this gap lies between the filled and the empty d levels of Ir, excitations within that shell can absorb light far below it.", "The change that spin–orbit coupling makes to the gap is from HSE06 made self-consistent with it."], "values": {"band_gap_eV": 2.8, "gap_type": "direct", "valence_top_at": "X", "conduction_bottom_at": "X", "least_direct_gap_eV": 2.8, "band_gap_with_spin_orbit_eV": 2.76, "least_direct_gap_with_spin_orbit_eV": 2.76}, "structure": {"cell": {"a": 7.306}, "sites": [["Li", "4a", 0, 0, 0], ["Ir", "4c", 0.25, 0.25, 0.25], ["Pb", "4b", 0.5, 0.5, 0.5], ["H", "24g", 0.0212, 0.25, 0.25]], "relaxed_in": "r²SCAN", "starting_structure": "a calculated one, made by putting other elements into a structure from the Materials Project or the Crystallography Open Database and relaxing it with the learned potential PET-OMat"}, "ground_state": {"method": "r²SCAN", "program": "dft", "energy_above_hull_meV_per_atom": 11, "band_gap_eV": 2.19, "band_gap_with_spin_orbit_eV": 2.15, "magnetic_order": "none"}, "run_times": {"this_property": ["HSE06 single point with band energies, 3 runs (9 atoms): from 6 s (4×4×4 k-mesh, bands at 1 k-point) to 11 s (5×5×5 k-mesh, bands at 1 k-point) on 16 vCPUs (Intel Xeon), summing to 26 s.", "HSE06+SOC single point with band energies (9 atoms, 4×4×4 k-mesh, bands at 1 k-point): 39 s on 16 vCPUs (Intel Xeon).", "Together these used 17 vCPU-minutes."]}}